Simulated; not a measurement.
{"formula": "CoGaF5", "space_group": "C2/c", "property": "electric field gradients and quadrupole couplings", "method": {"name": "r²SCAN+U (U = 2.3 eV on Co)", "program": "dft", "known_error": "In our tests on 74 crystals, none a known magnet or with a U, 83 quadrupole couplings lay typically 10% from the measured ones, but small ones can be far off, and in four salts with nearly degenerate d orbitals Fe's Mössbauer splittings were mostly 1.6 to 3 times too large."}, "notes": ["The gradients are for atoms at rest. Vzz is the tensor's principal value of largest size. A coupling is the size of eQVzz/h, for the isotope's tabulated quadrupole moment Q (Stone, IAEA, INDC(NDS)-0833, 2021). A site's number counts its element's sites in the structure's order.", "The gradients are those of the magnetic state, whose order, uneven filling of the orbitals or slight distortion can give a site a gradient or an asymmetry that the structure's symmetry forbids. Where it makes a site's atoms differ, the largest is given. An NQR line leaves out the hyperfine field of that order, which would split it.", "The remaining notes are on the crystal's structure and ground state.", "In our tests on five chlorides and bromides, the gap in r²SCAN with a U was up to 1.5 eV too narrow. We have tested no fluoride, whose gap may be several eV too narrow.", "r²SCAN+U can choose the wrong magnetic order, or give one to a crystal that really has none."], "caution": "Some of these results are doubtful; see the notes after them.", "values": {"sites": {"Co": {"Vzz_1e21_V_per_m2": 6.86, "asymmetry": 0.85, "isotope": "59Co", "quadrupole_coupling_size_MHz": 69.7, "highest_NQR_line_MHz": 13.8}, "Ga": {"Vzz_1e21_V_per_m2": 5.53, "asymmetry": 0.39, "Vzz_axis": "at 90° to its shortest bond (to F)", "isotope": "69Ga", "quadrupole_coupling_size_MHz": 22.9, "highest_NQR_line_MHz": 11.7}, "F1": {"Vzz_1e21_V_per_m2": 10.2, "asymmetry": 0.98}, "F2": {"Vzz_1e21_V_per_m2": 10.3, "asymmetry": 0.71}, "F3": {"Vzz_1e21_V_per_m2": 14.7, "asymmetry": 0.06}}}, "structure": {"cell": {"a": 8.36, "b": 6.108, "c": 7.324, "beta": 115.33}, "sites": [["Co", "4e", 0, 0.4692, 0.25], ["Ga", "4a", 0, 0, 0], ["F", "4e", 0, 0.0989, 0.25], ["F", "8f", 0.034, 0.2984, 0.9654], ["F", "8f", 0.2413, 0.0507, 0.6317]], "relaxed_in": "r²SCAN+U (U = 2.3 eV on Co)", "starting_structure": "a calculated one from the Alexandria database"}, "ground_state": {"method": "r²SCAN+U", "program": "dft", "energy_above_hull_meV_per_atom": 57, "magnetic_order": "antiferromagnetic"}, "notes_on_the_results": {"notes": ["By Löwdin's projections, Ga's p orbital along the axis of Vzz holds 0.36 electrons, and the two across it 0.37 each on average. These counts move charge from anions to cations, so they compare only between sites with like neighbours, and to about 0.03 electron. In our tests an imbalance of under 0.2 electron followed the gradient poorly.", "Where the asymmetry is near 1, Vzz's sign and axis say little.", "The remaining notes are on the crystal's structure and ground state.", "The electrons with a U may settle in several states, and this is the lowest that a search found in this cell."]}, "run_times": {"this_property": ["r²SCAN+U single point with electric field gradients (14 atoms, 245 k-points, spin-polarised): 30 s on 16 vCPUs (AMD EPYC).", "r²SCAN+U single point (14 atoms, 245 k-points, spin-polarised): 38 s on 16 vCPUs (AMD EPYC).", "Together these used 18 vCPU-minutes."]}}